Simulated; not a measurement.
{"material": "amorphous Hf₅₂Ta₄₈ oxide", "family": "amorphous high-κ oxides", "design": {"base": "Ta", "second": "Hf", "second_percent": 52, "third": null, "third_percent": 0, "fourth": null, "fourth_percent": 0, "nitrogen": 0}, "nominal_atomic_percent": {"Hf": 16.05, "O": 69.14, "Ta": 14.81}, "method": "The learned potential PET-MAD-S 1.6 cooled 6 melts of about 99 atoms (starting temperature 4400 to 4500 K) at 96 to 99 K/ps, with its pressure corrected to DFT's, to 45% of their starting temperature, and then to 300 K in a few ps. r²SCAN+rVV10 then relaxed each glass's atoms and volume at 0 K. Springs kept the hot anions from pairing. So fast a quench leaves more disorder than a real glass has, and the composition may really crystallise or unmix. VASP then calculated the cells in r²SCAN+rVV10 at one k-point, without spin. A cell counts as relaxed if no force is over 0.15 eV/Å. A learned potential proposes how the ions follow a strain or a field, and directions in which it slides are pinned. That can leave one cell's modulus a fifth too high. The moduli are Voigt's averages, an upper bound. Neighbours are counted within 1.32 times the cation's usual distance to its three nearest anions, and their means are over the cations. The mean bond length averages each kind of bond's median. The formation energy is from the elements' crystals and molecules, whose runs had their own cutoff and k-meshes, with no correction. The electrons' responses are plain r²SCAN's. The spectrum is of independent electrons on a finer mesh, with the empty bands raised by HSE06's shift. Tauc's line is fitted where α is 30,000 to 200,000 per cm, and no gap is given where it ends well below the cells' lowest transitions. The index is at 633 nm, from ε∞ in a finite field, with that spectrum's dispersion.", "check_against_measurements": {"summary": "Against measurements on dense films and bulk glasses of oxides and oxynitrides, this method's mean error, and its root-mean-square error in a change, were: density 1% low and 5% (45 cases); Young's modulus 18% low and 21% (29 cases); index 1% high and 3% (34 cases); dielectric constant κ 3% low and 37% (76 cases); Tauc gap 13% low and 23% (31 cases, and 1 with no value). Over amorphous materials of all sorts, they were 1% high and 2% for 50 bond lengths, and 1% high and 13% for 53 coordination numbers. No formation energy or thermal conductivity was compared.", "properties": {"density": {"bar": "met", "least_change_taken_as_resolved": "12%"}, "Young's modulus": {"bar": "missed, with an error in a change of 21% (23% among films), against a bar of 11% and 64% for predicting no change", "least_change_taken_as_resolved": "26%"}, "refractive index": {"bar": "missed, with an error in a change of 4.1% among films, against a bar of 3.5% and 19% for predicting no change", "least_change_taken_as_resolved": "7%"}, "dielectric constant κ": {"bar": "missed, with an error in a change of 37% (45% among films), against a bar of 15% and 90% for predicting no change", "least_change_taken_as_resolved": "57%"}, "Tauc gap": {"bar": "missed, with an error in a change of 23%, against a bar of 9% and 39% for predicting no change", "least_change_taken_as_resolved": "26%"}, "mean bond length": {"bar": "missed, with an error in a change of 2.7% among films, against a bar of 2% and 22% for predicting no change", "least_change_taken_as_resolved": "4%"}, "mean coordination number": {"bar": "missed, with an error in a change of 13% (15% among films), against a bar of 10% and 69% for predicting no change", "least_change_taken_as_resolved": "17%"}}}, "density_g_per_cm3": {"mean": 8.724, "standard_error": 0.133, "cells": 6}, "youngs_modulus_gpa": {"mean": 131.745, "standard_error": 11.063, "cells": 6}, "refractive_index": {"mean": 2.143, "standard_error": 0.024, "cells": 4}, "static_dielectric_constant": {"mean": 20.644, "standard_error": 1.019, "cells": 4}, "tauc_gap_ev": {"mean": 4.702, "standard_error": 0.094, "cells": 4}, "mean_coordination": {"mean": 6.179, "standard_error": 0.074, "cells": 6}, "mean_bond_length_angstrom": {"mean": 2.053, "standard_error": 0.005, "cells": 6}, "formation_energy_ev_per_atom": {"mean": -3.373, "standard_error": 0.008, "cells": 6}, "reuss_lower_bound_on_youngs_modulus_gpa": 113.744, "neighbours": {"Hf": {"O": {"number": 6.417, "median_distance_angstrom": 2.109}}, "O": {"Hf": {"number": 1.495, "median_distance_angstrom": 2.109}, "Ta": {"number": 1.265, "median_distance_angstrom": 1.987}}, "Ta": {"O": {"number": 5.92, "median_distance_angstrom": 1.987}}}, "spectrum": {"note": "Near and below the gap it includes the defect states that so fast a quench leaves.", "photon_energy_ev": [3.7, 4.2, 4.7, 5.2, 5.7, 6.2, 6.7, 7.2, 7.7], "epsilon_2": [0.0, 0.0, 0.034, 0.432, 1.549, 3.256, 4.532, 5.032, 5.21]}, "notes_on_the_results": {"remarks": ["HSE06's highest filled and lowest empty levels at Γ, which may be a defect's, lie 5.05, 4.60, 4.86, 4.45 eV apart in the cells. It puts the six levels on each side of the gap 1.08 eV further apart, on average, than r²SCAN does.", "Tauc's line is fitted to the cells' mean r²SCAN spectrum of independent electrons, raised by that much, where α is 30,000 to 200,000 cm⁻¹. α first reaches 10,000 cm⁻¹ at 4.95 eV and 100,000 cm⁻¹ at 5.50 eV.", "The cells' own indices are 2.129, 2.173, 2.081, 2.187, and those cells' mean density is 8.822 g/cm³."]}, "run_times": ["melt and quench on the learned potential PET-MAD-S 1.6, 6 runs (97 to 104 atoms): 7,103 to 10,073 s each on 4 vCPUs (AMD EPYC).", "r²SCAN+rVV10 relaxation in VASP, 6 runs (97 to 104 atoms): 441 to 1,561 s each on 16 vCPUs (AMD EPYC, Intel Xeon).", "r²SCAN response to a field in VASP, 4 runs (97 to 104 atoms): 885 to 1,838 s each on 16 vCPUs (AMD EPYC, Intel Xeon).", "r²SCAN+rVV10 force constants in VASP, 4 runs (97 to 104 atoms): 678 to 905 s each on 16 vCPUs (AMD EPYC).", "r²SCAN+rVV10 elastic constants in VASP, 6 runs (97 to 104 atoms): 747 to 1,213 s each on 16 vCPUs (AMD EPYC, Intel Xeon).", "HSE06 levels in VASP, 4 runs (97 to 104 atoms): 190 to 305 s each on 16 vCPUs (Intel Xeon).", "r²SCAN optical spectrum in VASP, 4 runs (97 to 104 atoms): 444 to 623 s each on 16 vCPUs (Intel Xeon)."]}